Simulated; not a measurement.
{"formula": "LuTiO3", "space_group": "Cc", "property": "surface energy and band edges", "of": {"face": "(1 1 0)", "terminations": ["TiO3, with Lu2O3 at 0.23 Å beneath it as cut", "O, with Lu2TiO5 at 0.11 Å beneath it as cut"]}, "method": {"name": "r²SCAN+U (U = 1.4 eV on Ti) on a slab", "program": "dft"}, "notes": ["The cut breaks 11.3 Lu–O (2.19 to 2.35 Å), 5.7 Ti–O (1.94 to 2.21 Å) and 2.8 Ti–Ti (2.98 Å) bonds per nm², for the two new faces together.", "The slab's two sides differ, so its energy and stress are their means, and any pair of numbers is in the order of the terminations.", "With a U, the d or f electrons at a face may have several states, and no other was sought.", "The slab is bare and stoichiometric. A learned potential (PET-OMat) chose its cut.", "The remaining notes are on the crystal's structure and ground state.", "r²SCAN+U can choose the wrong magnetic order, or give one to a crystal that really has none.", "A U can give moments to a compound with one d electron that really has none, as it does the metal SrVO₃, and VO₂, whose ions really pair."], "caution": "Some of these results are doubtful; see the notes after them.", "structure": {"cell": {"a": 10.385, "b": 5.989, "c": 11.792, "beta": 90.39}, "sites": [["Lu", "4a", 0, 0.0035, 0], ["Lu", "4a", 0.1619, 0.4967, 0.4563], ["Lu", "4a", 0.328, 0.0053, 0.0021], ["Ti", "4a", 0.1852, 0.1874, 0.7325], ["Ti", "4a", 0.3307, 0.384, 0.2326], ["Ti", "4a", 0.4721, 0.1896, 0.7332], ["O", "4a", 0.0061, 0.0061, 0.7134], ["O", "4a", 0.0082, 0.347, 0.0707], ["O", "4a", 0.1553, 0.4873, 0.2599], ["O", "4a", 0.1634, 0.1467, 0.9023], ["O", "4a", 0.1647, 0.1937, 0.561], ["O", "4a", 0.317, 0.357, 0.0684], ["O", "4a", 0.3311, 0.0185, 0.2086], ["O", "4a", 0.346, 0.3199, 0.3925], ["O", "4a", 0.4795, 0.1804, 0.8968]], "relaxed_in": "r²SCAN+U (U = 1.4 eV on Ti)", "starting_structure": "a guess, made by putting other elements into another crystal's structure, and relaxing or resizing it with learned potentials", "slab": {"atoms": 90, "thickness_A": 15.6, "surface_cell": {"a": 5.99, "b": 11.79, "gamma": 90.3}}}, "values": {"mean_surface_energy_J_per_m2": null, "ionisation_energy_eV": null, "electron_affinity_eV": null}, "ground_state": {"method": "r²SCAN+U", "program": "dft", "energy_above_hull_meV_per_atom": 10, "magnetic_order": "ferromagnetic", "kind_of_order_is_decided_in_this_method": false}, "notes_on_the_results": {"notes": ["Those differ slightly, which adds to the error of any difference between the runs, and can by itself fail a check.", "As cut, the slab has an electric field inside, from a polar cut or from charge that passes between its sides, and it wasn't relaxed. Another termination of this face needn't have one. Such a field tilts a slab's levels, and makes its energy depend on its thickness. So its figures are unreliable, and none is given as a value.", "The remaining notes are on the crystal's structure and ground state.", "Learned potentials relaxed some other structures of this formula and put them higher, and DFT didn't calculate them, so one may still be lower.", "The magnetic order is undecided, since the lowest states are too close to rank with confidence."], "on_the_method": {"known_error": "None applies, since it gives no value."}}, "run_times": {"this_property": ["The learned potential PET-OMat, first guess at the structure, which DFT may not use (30 atoms): 10 s on 4 vCPUs (AMD EPYC).", "The learned potential PET-OMat, screening and relaxations of candidate slabs, 9 runs: from 10 s (at most 96 atoms) to 7.4 min (at most 96 atoms, 11 faces) on 16 vCPUs (AMD EPYC), summing to 23 min.", "r²SCAN+U single point, 16 runs (spin-polarised): from 48 s (30 atoms, 75 k-points) to 30 min (180 atoms, 9 k-points, cell with vacuum) on 16 vCPUs (Intel Xeon), summing to 2.8 h.", "r²SCAN+U single point, 4 runs (spin-polarised, cell with vacuum): from 14 min (90 atoms, 50 k-points) to 2.7 h (180 atoms, 30 k-points) on 32 vCPUs (Intel Xeon), summing to 6.8 h.", "r²SCAN+U single point, 4 runs (spin-polarised, cell with vacuum): from 84 min to 2.6 h (both of those: 150 atoms, 15 k-points) on 32 vCPUs (Intel Xeon), summing to 8.3 h.", "r²SCAN+U single point (60 atoms, 25 k-points, spin-polarised, cell with vacuum): 54 min on 16 vCPUs (Intel Xeon).", "r²SCAN+U relaxation in a fixed cell, 5 runs (spin-polarised): from 4.8 min (30 atoms, 108 k-points, 6 steps) to 69 min (120 atoms, 6 k-points, cell with vacuum, 28 steps) on 16 vCPUs (Intel Xeon), summing to 2.2 h.", "r²SCAN+U relaxation in a fixed cell, 3 runs (spin-polarised, cell with vacuum): from 22 min (90 atoms, 8 k-points, 17 steps) to 45 min (180 atoms, 6 k-points, 9 steps) on 32 vCPUs (Intel Xeon), summing to 96 min.", "r²SCAN+U single point with band energies, 3 runs (spin-polarised): from 28 s (30 atoms, 24 k-points, bands at 1 k-point) to 17 min (180 atoms, 9 k-points, bands at 14 k-points, cell with vacuum) on 16 vCPUs, summing to 18 min.", "r²SCAN+U single point, out of memory (150 atoms, 50 k-points, spin-polarised, cell with vacuum): 31 s on 32 vCPUs (Intel Xeon).", "HSE06 single point with band energies (30 atoms, 24 k-points, bands at 3 k-points, spin-polarised): 2.2 min on 16 vCPUs (AMD EPYC).", "Together these used 643 vCPU-hours.", "These runs were for 8 cuts of its faces together."]}}